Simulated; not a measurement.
{"molecule": "TaH2Cl3", "what": "How trichlorodihydridotantalum ionises, takes up an electron and breaks into ions, in the gas", "formula": "H2Cl3Ta", "about": "Each species is calculated as one molecule in vacuum, in its lowest form found. Molecules are chosen to fill series, and some have never been made.", "series": ["The ions of MH2Cl3, in the gas", "The ions of TaCl3X2, in the gas", "The ions of TaHₙCl3, in the gas", "The ions of TaH₅₋ₙClₙ, in the gas", "The ions of TaH2Clₙ, in the gas", "Ions by the loss of H from MH2Cl3, in the gas", "Ions by the loss of X from TaCl3X2, in the gas", "Ions by the loss of H from TaH₅₋ₙClₙ, in the gas", "Ions by the loss of H from TaH2Clₙ, in the gas", "Ions by the loss of Cl from MH2Cl3, in the gas", "Ions by the loss of Cl from TaCl3X2, in the gas", "Ions by the loss of Cl from TaHₙCl3, in the gas", "Ions by the loss of Cl from TaH₅₋ₙClₙ, in the gas", "Ions by the loss of Cl from TaH2Clₙ, in the gas"], "method": {"program": "PySCF 2.15.1, with density fitting. Our own code converges most of its orbitals, by direct minimisation, moves the atoms, and does some of its sums in a faster order.", "structures": "Relaxed in ωB97X-D3(BJ) and def2-TZVP (def2-SVP on C and H past 12 atoms), with core potentials beyond Kr, and with diffuse s and p functions for an anion. Differences of its forces gave the harmonic vibrations. Hirshfeld's charges and spins rest on spherical, spin-restricted Hartree–Fock atoms in their ground configurations, with fractional fillings.", "search": "A neutral's shapes, conformers and spins were searched with the learned potential OrbMol-v2, and then with DFT. Each ion was relaxed in its likely spins, first in def2-SVP, from the neutral's structure, from forms that the potential proposed and, with up to 8 atoms, from stretched and bent ones. It's the lowest form that any start reached, even if its bonds changed. Other isomers weren't searched for, and may lie lower.", "energies": "Differences of single points on those structures, with all electrons and scalar relativity (X2C), in x2c-TZVPPall with diffuse s, p and d functions (on H, x2c-TZVPall with a diffuse s). Each electronic state is the lowest found in ωB97X-D3(BJ), and the other methods start from it. Open shells are unrestricted, and so is a singlet where that was found to lower it. The main method is ωB97M-V, whose VV10 term is added after convergence, and B2GP-PLYP is a double hybrid. Each species has the spin that is lowest in ωB97M-V, unless all three other functionals put another lower. PBE0, and r²SCAN more so, tend to spread a hole or an extra electron too widely, which makes such ions too stable. An anion counts only if it holds its electron, in ωB97M-V and at its own structure, since the energy of one that doesn't depends on the basis.", "CCSD(T)": "On BHandHLYP's determinant of the same state, in x2c-QZVPPall with diffuse s to f functions (on H, x2c-TZVPPall with diffuse s and p). The empty orbitals are cut to the natural ones with fillings over about 10⁻⁴, and MP2 adds the rest. The valence is correlated, with the outer core of groups 1 to 12 and the filled d shell of groups 13 and 14. It isn't extrapolated to a complete basis.", "shared_terms": "Every method's value includes the same spin–orbit shift, from two-component X2C with Boettger's screening, in a split-valence basis, with 30% exact and 70% non-collinear Slater exchange, whose spin part is scaled where a transition metal's spin would otherwise change. In tests that scaling itself lowered a state by up to 0.14 eV (2% of an ionisation energy), and which states had it isn't recorded. The shift can also miss much of a degenerate level's lowering, which matters most in small radicals of heavy metals. Adiabatic values and thresholds are for 0 K, with the same unscaled zero-point energies. Vertical ones have none. An affinity is positive where the anion lies below the neutral.", "neutrals_whose_search_was_refined_in_PBE0-D3(BJ)_in_dft": ["TaHCl3"]}, "checks_against_measurements": ["On 24 measured vertical ionisation energies of transition metals' compounds (d⁰ and d¹⁰ halides and oxides, metallocenes and two carbonyls), ωB97M-V is off by a mean of 0.22 eV (2.3%), which passes the limit of 5% that was set beforehand, as do its trends. It had no case like this one, so this counts as unchecked.", "On 23 measured adiabatic ionisation energies of transition metals' compounds (small oxides, carbonyls, Cp compounds and three monofluorides), ωB97M-V is off by a mean of 0.22 eV (2.9%), which passes the limit of 5% that was set beforehand, as do its trends. It had no case like this one, so this counts as unchecked.", "On 36 measured adiabatic electron affinities of transition metals' compounds (mostly oxides and carbonyls, with only two halides), ωB97M-V is off by a mean of 0.20 eV (9.8%), which passes the limit of 12% that was set beforehand, as do its trends. It had no case like this one, so this counts as unchecked.", "On 14 measured vertical detachment energies (two thirds of them of metal halides' closed-shell anions), ωB97M-V is off by a mean of 0.13 eV (2.7%), but that is too few to judge. It gave no value for 1 more. Its mean signed error is -2.0%, and its largest is 0.22 eV. Its differences between related molecules are 17% off, and 5 of the 5 that are clearly not zero have the right sign. The other methods' mean errors are PBE0-D3(BJ) 11.1% on 14, r²SCAN-D4 15.0% on 14, B2GP-PLYP-D3(BJ) 5.4% on 14, CCSD(T) 1.2% on 14.", "On 16 measured thresholds of dissociative ionisation (of halomethanes, three hydrides and three carbonyls), ωB97M-V is off by a mean of 0.25 eV (2.1%), which passes the limit of 3% that was set beforehand, as do its trends. It had no case like this one, so this counts as unchecked.", "Vertical affinities and the other thresholds have no check of their own."], "check_of_the_search": "120 of these molecules, of up to 25 atoms, were drawn at random and calculated again from other starts, with twice the search. Of 63 main-group ones, 59 kept their ionisation energies and adiabatic affinity within 0.05 eV (about 0.5% of an ionisation energy), and in 1 a value changed by over 0.2 eV or only one search found the ion. Of 57 with a transition metal, 54 kept their ionisation energies and adiabatic affinity within 0.05 eV (about 0.5% of an ionisation energy), and in none a value changed by over 0.2 eV or only one search found the ion.", "check_in_a_second_code": "Psi4 1.11 repeated ωB97M-V's single points for 56 small molecules drawn at random, from its own first guess and with no search for the electronic state. Of 99 adiabatic ionisation energies and affinities, 88 agree within 0.02 eV (about 0.2% of an ionisation energy, or 1% of an affinity), and 9 differ by over 0.1 eV. In 8 of those Psi4's total energies are the higher, as they would be if it stopped in a higher state. The median difference is 0.3 meV. ", "ionisation": {"vertical_ionisation_energy": {"eV": {"ωB97M-V": 10.72, "PBE0-D3(BJ)": 10.45, "r²SCAN-D4": 10.25, "B2GP-PLYP-D3(BJ)": 10.59, "CCSD(T)": 10.69}, "agreement": "They agree on its sign, and span 0.47 eV (4% of ωB97M-V's).", "of_which_eV": {"spin–orbit": 0.0}}, "adiabatic_ionisation_energy": {"the_ion_is": "rearranged", "eV": {"ωB97M-V": 8.45, "PBE0-D3(BJ)": 8.42, "r²SCAN-D4": 8.39, "B2GP-PLYP-D3(BJ)": 8.4, "CCSD(T)": 8.47}, "agreement": "They agree on its sign, and span 0.08 eV (1% of ωB97M-V's).", "of_which_eV": {"zero-point": -0.02, "spin–orbit": -0.03}}, "the_ion's_relaxation_from_the_neutral's_structure_in_ωB97M-V_eV": -2.24, "the_orbital_that_is_emptied_in_ωB97M-V": {"percent_on": {"Cl 3p": 49, "H 1s": 33, "Ta 5d": 16}, "rms_radius_Å": 2.1, "without_that_electron_it_is_a": "doublet"}, "notes": ["TaH2Cl3⁺ has 1 new H–H contact at a bonding distance (0.77 Å).", "A spectrum is unlikely to show the adiabatic value, since that form is so unlike the neutral, and a barrier may lie between them.", "In the search's def2-SVP, the lowest form with the neutral's bonds is a doublet 1.4 eV higher, which may not be a minimum."]}, "attachment": {"vertical_electron_affinity": {"eV": {"ωB97M-V": 1.6, "PBE0-D3(BJ)": 1.49, "r²SCAN-D4": 1.37, "B2GP-PLYP-D3(BJ)": 1.41, "CCSD(T)": 1.48}, "agreement": "They agree on its sign, and span 0.23 eV (14% of ωB97M-V's).", "of_which_eV": {"spin–orbit": 0.04}}, "adiabatic_electron_affinity": {"eV": {"ωB97M-V": 1.94, "PBE0-D3(BJ)": 1.77, "r²SCAN-D4": 1.66, "B2GP-PLYP-D3(BJ)": 1.74, "CCSD(T)": 1.83}, "agreement": "They agree on its sign, and span 0.28 eV (14% of ωB97M-V's).", "of_which_eV": {"zero-point": 0.07, "spin–orbit": 0.03}}, "anion's_vertical_detachment_energy": {"eV": {"ωB97M-V": 2.27, "PBE0-D3(BJ)": 2.11, "r²SCAN-D4": 1.97, "B2GP-PLYP-D3(BJ)": 2.05, "CCSD(T)": 2.11}, "agreement": "They agree on its sign, and span 0.30 eV (13% of ωB97M-V's).", "of_which_eV": {"spin–orbit": 0.05}}, "the_ion's_relaxation_from_the_neutral's_structure_in_ωB97M-V_eV": -0.27, "the_extra_electron's_orbital_in_the_relaxed_anion_in_ωB97M-V": {"percent_on": {"Ta 5d": 78, "Cl 3p": 17, "beyond the free atoms' filled and partly filled shells": 6}, "rms_radius_Å": 1.6, "without_that_electron_it_is_a": "singlet"}}, "breaking": {"a_threshold_is": "The least energy that an electron has to bring, for two parts at rest in their lowest forms. An ion can appear later than that, since no barrier or rate of breaking is calculated, and attachment happens only at the molecule's resonances, which aren't calculated either. A negative threshold means that the step gives out energy. To break a bond into neutrals or an ion pair, an electron usually has to excite the molecule first, which can take several eV more than the energy given. Only the breaks that are listed were calculated, and another, such as one within a ligand or the loss of H2 or HX, may need less.", "breaks": [{"parts": [{"species": "TaHCl3", "name": "trichlorohydridotantalum", "spins": {"TaHCl3": "doublet", "TaHCl3⁺": "singlet", "TaHCl3⁻": "triplet"}, "in_ωB97M-V_eV": {"adiabatic ionisation energy": 7.44, "adiabatic electron affinity": 1.72}}, {"species": "H", "name": "hydrogen atom", "spins": {"H": "doublet", "H⁺": "singlet", "H⁻": "singlet"}, "in_ωB97M-V_eV": {"adiabatic ionisation energy": 13.45, "adiabatic electron affinity": 0.76}}], "thresholds": [{"bond dissociation energy at 0 K": "TaH2Cl3 → TaHCl3 + H", "eV": {"ωB97M-V": 2.48, "PBE0-D3(BJ)": 2.5, "r²SCAN-D4": 2.6, "B2GP-PLYP-D3(BJ)": 2.53, "CCSD(T)": 2.57}, "agreement": "They agree on its sign, and span 0.12 eV (5% of ωB97M-V's).", "of_which_eV": {"zero-point": -0.25, "spin–orbit": -0.03}}, {"dissociative ionisation": "e⁻ + TaH2Cl3 → TaHCl3⁺ + H + 2 e⁻", "eV": {"ωB97M-V": 9.92, "PBE0-D3(BJ)": 9.84, "r²SCAN-D4": 9.87, "B2GP-PLYP-D3(BJ)": 9.79, "CCSD(T)": 9.91}, "agreement": "They agree on its sign, and span 0.13 eV (1% of ωB97M-V's).", "of_which_eV": {"zero-point": -0.21, "spin–orbit": -0.01}, "dissociation_energy_of_TaH2Cl3⁺_into_these_in_ωB97M-V_eV": 1.48}, {"dissociative ionisation": "e⁻ + TaH2Cl3 → TaHCl3 + H⁺ + 2 e⁻", "eV": {"ωB97M-V": 15.94, "PBE0-D3(BJ)": 16.13, "r²SCAN-D4": 16.21, "B2GP-PLYP-D3(BJ)": 16.11, "CCSD(T)": 16.18}, "agreement": "They agree on its sign, and span 0.27 eV (2% of ωB97M-V's).", "of_which_eV": {"zero-point": -0.25, "spin–orbit": -0.03}, "dissociation_energy_of_TaH2Cl3⁺_into_these_in_ωB97M-V_eV": 7.49}, {"dissociative attachment": "e⁻ + TaH2Cl3 → TaHCl3⁻ + H", "eV": {"ωB97M-V": 0.76, "PBE0-D3(BJ)": 0.86, "r²SCAN-D4": 1.03, "B2GP-PLYP-D3(BJ)": 0.97, "CCSD(T)": 0.93}, "agreement": "They agree on its sign, and span 0.27 eV (36% of ωB97M-V's).", "of_which_eV": {"zero-point": -0.3, "spin–orbit": -0.03}, "dissociation_energy_of_TaH2Cl3⁻_into_these_in_ωB97M-V_eV": 2.7}, {"dissociative attachment": "e⁻ + TaH2Cl3 → TaHCl3 + H⁻", "eV": {"ωB97M-V": 1.72, "PBE0-D3(BJ)": 1.91, "r²SCAN-D4": 1.93, "B2GP-PLYP-D3(BJ)": 2.03, "CCSD(T)": 1.85}, "agreement": "They agree on its sign, and span 0.31 eV (18% of ωB97M-V's).", "of_which_eV": {"zero-point": -0.25, "spin–orbit": -0.03}, "dissociation_energy_of_TaH2Cl3⁻_into_these_in_ωB97M-V_eV": 3.66}, {"ion pair": "e⁻ + TaH2Cl3 → TaHCl3⁺ + H⁻ + e⁻", "eV": {"ωB97M-V": 9.16, "PBE0-D3(BJ)": 9.26, "r²SCAN-D4": 9.2, "B2GP-PLYP-D3(BJ)": 9.28, "CCSD(T)": 9.19}, "agreement": "They agree on its sign, and span 0.12 eV (1% of ωB97M-V's).", "of_which_eV": {"zero-point": -0.21, "spin–orbit": -0.01}}]}, {"parts": [{"species": "TaH2Cl2", "name": "dichlorodihydridotantalum", "spins": {"TaH2Cl2": "doublet", "TaH2Cl2⁺": "singlet", "TaH2Cl2⁻": "triplet"}, "in_ωB97M-V_eV": {"adiabatic ionisation energy": 7.78, "adiabatic electron affinity": 1.43}}, {"species": "Cl", "name": "chlorine atom", "spins": {"Cl": "doublet", "Cl⁺": "triplet", "Cl⁻": "singlet"}, "in_ωB97M-V_eV": {"adiabatic ionisation energy": 12.99, "adiabatic electron affinity": 3.59}}], "thresholds": [{"bond dissociation energy at 0 K": "TaH2Cl3 → TaH2Cl2 + Cl", "eV": {"ωB97M-V": 4.07, "PBE0-D3(BJ)": 4.2, "r²SCAN-D4": 4.34, "B2GP-PLYP-D3(BJ)": 4.23, "CCSD(T)": 4.14}, "agreement": "They agree on its sign, and span 0.27 eV (7% of ωB97M-V's).", "of_which_eV": {"zero-point": -0.12, "spin–orbit": -0.05}}, {"dissociative ionisation": "e⁻ + TaH2Cl3 → TaH2Cl2⁺ + Cl + 2 e⁻", "eV": {"ωB97M-V": 11.85, "PBE0-D3(BJ)": 11.9, "r²SCAN-D4": 11.98, "B2GP-PLYP-D3(BJ)": 11.88, "CCSD(T)": 11.86}, "agreement": "They agree on its sign, and span 0.13 eV (1% of ωB97M-V's).", "of_which_eV": {"zero-point": -0.07, "spin–orbit": -0.06}, "dissociation_energy_of_TaH2Cl3⁺_into_these_in_ωB97M-V_eV": 3.4}, {"dissociative ionisation": "e⁻ + TaH2Cl3 → TaH2Cl2 + Cl⁺ + 2 e⁻", "eV": {"ωB97M-V": 17.06, "PBE0-D3(BJ)": 17.17, "r²SCAN-D4": 17.36, "B2GP-PLYP-D3(BJ)": 17.12, "CCSD(T)": 17.04}, "agreement": "They agree on its sign, and span 0.32 eV (2% of ωB97M-V's).", "of_which_eV": {"zero-point": -0.12, "spin–orbit": -0.02}, "dissociation_energy_of_TaH2Cl3⁺_into_these_in_ωB97M-V_eV": 8.61}, {"dissociative attachment": "e⁻ + TaH2Cl3 → TaH2Cl2⁻ + Cl", "eV": {"ωB97M-V": 2.64, "PBE0-D3(BJ)": 2.81, "r²SCAN-D4": 2.97, "B2GP-PLYP-D3(BJ)": 2.94, "CCSD(T)": 2.78}, "agreement": "They agree on its sign, and span 0.33 eV (13% of ωB97M-V's).", "of_which_eV": {"zero-point": -0.18, "spin–orbit": -0.06}, "dissociation_energy_of_TaH2Cl3⁻_into_these_in_ωB97M-V_eV": 4.58}, {"dissociative attachment": "e⁻ + TaH2Cl3 → TaH2Cl2 + Cl⁻", "eV": {"ωB97M-V": 0.49, "PBE0-D3(BJ)": 0.68, "r²SCAN-D4": 0.76, "B2GP-PLYP-D3(BJ)": 0.72, "CCSD(T)": 0.62}, "agreement": "They agree on its sign, and span 0.27 eV (55% of ωB97M-V's).", "of_which_eV": {"zero-point": -0.12, "spin–orbit": -0.01}, "dissociation_energy_of_TaH2Cl3⁻_into_these_in_ωB97M-V_eV": 2.43}, {"ion pair": "e⁻ + TaH2Cl3 → TaH2Cl2⁺ + Cl⁻ + e⁻", "eV": {"ωB97M-V": 8.26, "PBE0-D3(BJ)": 8.38, "r²SCAN-D4": 8.41, "B2GP-PLYP-D3(BJ)": 8.37, "CCSD(T)": 8.34}, "agreement": "They agree on its sign, and span 0.15 eV (2% of ωB97M-V's).", "of_which_eV": {"zero-point": -0.07, "spin–orbit": -0.02}}]}], "notes": ["In ωB97M-V the lowest dissociative ionisation here is e⁻ + TaH2Cl3 → TaHCl3⁺ + H + 2 e⁻, at 9.92 eV. It's the lowest in the other methods too.", "In ωB97M-V the lowest dissociative attachment here is e⁻ + TaH2Cl3 → TaH2Cl2 + Cl⁻, at 0.49 eV. It's the lowest in the other methods too."]}, "structures": [{"species": "TaH2Cl3", "spin": "singlet", "starts_relaxed": {"by the learned potential": 16, "by DFT": 6}, "in_ωB97X-D3(BJ)": {"parts": [{"part": "Ta", "count": 1, "Hirshfeld_charge_e": 0.56}, {"part": "H", "count": 2, "distances_Å": {"Ta–H": 1.736}, "Hirshfeld_charge_e": -0.1}, {"part": "Cl", "count": 1, "distances_Å": {"Ta–Cl": 2.266}, "Hirshfeld_charge_e": -0.11}, {"part": "Cl", "count": 2, "distances_Å": {"Ta–Cl": 2.281}, "Hirshfeld_charge_e": -0.13}], "angles_degrees": {"Cl–Ta–Cl": [102, 156], "Cl–Ta–H": [84, 119], "H–Ta–H": [122]}, "zero_point_energy_eV": 0.522, "harmonic_wavenumbers_cm⁻¹": "95 108 126 395 405 415 442 751 821 896 1984 1990", "atoms_Å": "Ta 0.000 0.000 0.000; H 1.705 0.250 -0.210; H -1.160 0.580 -1.155; Cl -0.727 -1.116 1.833; Cl 0.010 2.164 0.722; Cl 0.300 -1.691 -1.501"}}, {"species": "TaH2Cl3⁺", "spin": "doublet", "⟨S²⟩_in_ωB97M-V": 0.75, "starts_relaxed": {"by the learned potential": 22, "by DFT": 11}, "in_ωB97X-D3(BJ)": {"parts": [{"part": "Ta", "count": 1, "Hirshfeld_charge_e": 0.73, "Hirshfeld_spin": 0.86}, {"part": "H", "count": 1, "distances_Å": {"Ta–H": 2.194}, "Hirshfeld_charge_e": 0.08, "Hirshfeld_spin": 0.03}, {"part": "H", "count": 1, "distances_Å": {"Ta–H": 2.253}, "Hirshfeld_charge_e": 0.1, "Hirshfeld_spin": 0.03}, {"part": "Cl", "count": 2, "distances_Å": {"Ta–Cl": 2.218}, "Hirshfeld_charge_e": 0.02, "Hirshfeld_spin": 0.03}, {"part": "Cl", "count": 1, "distances_Å": {"Ta–Cl": 2.202}, "Hirshfeld_charge_e": 0.04, "Hirshfeld_spin": 0.01}], "angles_degrees": {"Cl–Ta–Cl": [111, 123], "Cl–Ta–H": [80, 89, 132, 151], "H–Ta–H": [20]}, "zero_point_energy_eV": 0.505, "harmonic_wavenumbers_cm⁻¹": "84 113 115 232 241 388 448 468 471 554 981 4044", "atoms_Å": "Ta 0.000 0.000 0.000; H 1.725 0.041 -1.356; H 1.192 0.072 -1.910; Cl -0.666 -1.895 -0.941; Cl -0.131 -0.101 2.196; Cl -0.613 1.994 -0.755"}}, {"species": "TaH2Cl3⁻", "spin": "doublet", "⟨S²⟩_in_ωB97M-V": 0.75, "starts_relaxed": {"by the learned potential": 22, "by DFT": 10}, "in_ωB97X-D3(BJ)": {"parts": [{"part": "Ta", "count": 1, "Hirshfeld_charge_e": 0.3, "Hirshfeld_spin": 0.82}, {"part": "H", "count": 2, "distances_Å": {"Ta–H": 1.772}, "Hirshfeld_charge_e": -0.17, "Hirshfeld_spin": 0.01}, {"part": "Cl", "count": 2, "distances_Å": {"Ta–Cl": 2.405}, "Hirshfeld_charge_e": -0.36, "Hirshfeld_spin": 0.08}, {"part": "Cl", "count": 1, "distances_Å": {"Ta–Cl": 2.337}, "Hirshfeld_charge_e": -0.25, "Hirshfeld_spin": 0.01}], "angles_degrees": {"Cl–Ta–Cl": [99, 163], "Cl–Ta–H": [85, 86, 120, 121], "H–Ta–H": [119]}, "zero_point_energy_eV": 0.448, "harmonic_wavenumbers_cm⁻¹": "75 85 117 311 316 317 351 609 634 745 1817 1848", "atoms_Å": "Ta 0.000 0.000 0.000; H -0.197 -1.267 -1.223; H -0.757 -0.220 1.587; Cl 1.778 -1.371 0.861; Cl 1.234 1.929 -0.469; Cl -2.163 0.766 -0.719"}}], "run_times": ["search over shapes, conformers and spins, with the learned potential OrbMol-v2, 2 runs (5 to 6 atoms): 13 to 18 s each on 4 vCPUs (AMD EPYC, Intel Xeon).", "ωB97X-D3(BJ) relaxations of a neutral species, with its vibrations, and its single points in four functionals and with spin–orbit coupling, and its ions at that structure, its Hartree–Fock orbitals and its dipole in small fields, in PySCF, 5 runs (1 to 6 atoms): 6 to 789 s each on 4 vCPUs (AMD EPYC, Intel Xeon).", "CCSD(T) in a quadruple-zeta basis, in PySCF, 12 runs (5 to 6 atoms): 127 to 1,556 s each on 16 vCPUs (AMD EPYC, Intel Xeon).", "search over the ions' shapes, conformers and spins, with the learned potential OrbMol-v2, 3 runs (5 to 6 atoms): 20 to 22 s each on 4 vCPUs (AMD EPYC, Intel Xeon).", "ωB97X-D3(BJ) relaxations of a cation, with its vibrations, and its single points in four functionals and with spin–orbit coupling, in PySCF, 5 runs (1 to 6 atoms): 4 to 856 s each on 4 vCPUs (AMD EPYC, Intel Xeon).", "ωB97X-D3(BJ) relaxations of an anion, with its vibrations, and its single points in four functionals and with spin–orbit coupling, in PySCF, 5 runs (1 to 6 atoms): 4 to 1,373 s each on 4 vCPUs (AMD EPYC).", "CCSD(T) in a quadruple-zeta basis, in PySCF, 6 runs (1 atoms): 4 to 10 s each on 4 vCPUs (AMD EPYC).", "CCSD(T) in a quadruple-zeta basis, in PySCF, 6 runs (5 atoms): 87 to 760 s each on 8 vCPUs (AMD EPYC, Intel Xeon)."]}